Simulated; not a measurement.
{"formula": "Mg2PdAu", "space_group": "P4/mmm", "property": "relaxed structure and formation energy", "method": {"name": "r²SCAN", "program": "dft", "known_error": "On alloys and other crystals with few anions or none in our tests, it missed measured formation enthalpies by 0.05 eV per atom and volumes by 1.5% on average. Its competing phases and elements may have used one too. Put on one zero, their energies agreed within 0.13 meV per atom in nine of ten, but about one magnetic run in fifty ended in another state."}, "notes": ["A learned potential took the relaxation's first steps, and DFT finished it. No distortion of lower symmetry was looked for, except any that an order of spins or orbitals brings, so the crystal may be unstable against one.", "The values with spin–orbit coupling rest on a further run, with no atom moved. All the others leave it out.", "The hull is built from a list of measured and predicted phases of these elements, in the same method. Most of those were relaxed by a learned potential and then loosely by DFT, which in a few left the potential's cell as it was.", "In our tests the cohesive energies of 22 transition metals missed by 0.4 eV per atom on average, and a compound carries its elements' errors in proportion.", "The states at the Fermi level are averaged over about 0.1 eV.", "The formation energy is relative to hcp Mg, fcc Pd (ferromagnetic in r²SCAN, unlike the real metal; the moments lower that metal by about 10 meV per Pd atom) and fcc Au."], "caution": "Some of these results are doubtful; see the notes after them.", "structure": {"cell": {"a": 3.21, "c": 6.441}, "sites": [["Mg", "2g", 0, 0, 0.2403], ["Pd", "1c", 0.5, 0.5, 0], ["Au", "1d", 0.5, 0.5, 0.5]], "relaxed_in": "r²SCAN", "before_relaxation": {"source": "a calculated one from the Open Quantum Materials Database", "space_group": "P4/mmm", "cell": {"a": 3.227, "c": 6.502}, "sites": [["Mg", "2g", 0, 0, 0.2398], ["Pd", "1c", 0.5, 0.5, 0], ["Au", "1d", 0.5, 0.5, 0.5]]}}, "values": {"formation_energy_eV_per_atom": -0.666, "energy_above_hull_meV_per_atom": 1, "cohesive_energy_eV_per_atom": 3.4, "band_gap_eV": 0.0, "states_at_fermi_level_per_eV_per_atom": 0.3, "unenhanced_sommerfeld_coefficient_mJ_per_K2_per_mol_of_atoms": 0.71, "density_g_per_cm3": 8.81, "volume_Å3_per_atom": 16.59, "magnetic_order": "none", "formation_energy_with_spin_orbit_eV_per_atom": -0.668, "band_gap_with_spin_orbit_eV": 0.0, "states_at_fermi_level_with_spin_orbit_per_eV_per_atom": 0.3, "dimensions_of_bonding": 3, "is_polar": false, "nearest_neighbours_Å": {"Mg–Pd": 2.75, "Mg–Au": 2.82}, "neighbours": {"Mg": "4 Pd at 2.75 Å, 4 Au at 2.82 Å and 5 Mg (1 at 3.10 and 4 at 3.21 Å)", "Pd": "8 Mg at 2.75 Å, 4 Pd at 3.21 Å and 2 Au at 3.22 Å", "Au": "8 Mg at 2.82 Å, 4 Au at 3.21 Å and 2 Pd at 3.22 Å"}, "lowest_mixture_of_other_formulas": [{"formula": "Mg4PdAu3", "space_group": "R-3m", "share_of_atoms": 0.667, "formation_energy_eV_per_atom": -0.642, "structure_is_from": "Alexandria"}, {"formula": "MgPd", "space_group": "Pm-3m", "share_of_atoms": 0.333, "formation_energy_eV_per_atom": -0.717, "structure_is_from": "the Materials Project"}], "energy_above_that_mixture_meV_per_atom": 1}, "notes_on_the_results": {"notes": ["Another structure of this formula, one from the Materials Project in space group Fm-3m, lies 2 meV per atom below the crystal, which counts as a tie, and has nearly the same volume.", "The relaxed crystal is itself among the listed phases, one built by analogy with a form of Mg₂PdAg.", "No lower state came from starting with parallel spins."]}, "run_times": {"relaxation_and_ground_state": ["The learned potential PET-MAD, first guess at the structure, which DFT may not use (4 atoms): 10 s on 4 vCPUs (Intel Xeon).", "r²SCAN single point, 4 runs (4 atoms): from 6 s (128 k-points, spin-polarised) to 9 s (486 k-points, spin-polarised, light settings) on 4 vCPUs (AMD EPYC), summing to 28 s.", "r²SCAN relaxation (4 atoms, 512 k-points, 7 steps): 10 s on 4 vCPUs (AMD EPYC).", "r²SCAN relaxation (4 atoms, 3,150 k-points, 6 steps): 12 s on 16 vCPUs (AMD EPYC).", "r²SCAN single point with band energies (4 atoms, 648 k-points, bands at 288 k-points): 8 s on 4 vCPUs (AMD EPYC).", "r²SCAN single point with density of states (4 atoms, 1,944 k-points): 14 s on 4 vCPUs (AMD EPYC).", "r²SCAN+SOC single point with density of states (4 atoms, 1,944 k-points): 12 s on 16 vCPUs (AMD EPYC).", "Together these used 11 vCPU-minutes."]}}